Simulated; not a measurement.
{"formula": "Cd2TeO5", "space_group": "C2/c", "property": "effective masses", "method": {"name": "r²SCAN without spin–orbit coupling or phonons, as the bare bands' conductivity masses, averaged over each edge's carriers at 300 K", "program": "The DFT code and BoltzTraP2 26.3.1"}, "notes": ["A carrier's mass is the harmonic mean over directions.", "The distance to the next band is the least at one k-point, among the states within 0.1 eV of the edge.", "The remaining notes are on the crystal's structure and ground state.", "The gap of an oxide of Zn, Cd, In or tetravalent Sn in r²SCAN is often half the real one."], "caution": "Some of these results are doubtful; see the notes after them.", "values": {"electron_mass_mₑ": 0.23, "electron_density_of_states_mass_mₑ": 0.23, "effective_density_of_conduction_states_at_300_K_per_cm3": 2.7e+18, "conduction_bottom_at": "Γ", "distance_to_the_next_conduction_band_eV": 3.33, "hole_mass_mₑ": 2.6, "hole_masses_by_direction_mₑ": {"along b": 1.5, "at 10° from [101]": 2.9, "at 13° from [10−1]": 7.7}, "hole_density_of_states_mass_mₑ": 3.0, "effective_density_of_valence_states_at_300_K_per_cm3": 1.3e+20, "valence_top_at": "Γ", "distance_to_the_next_valence_band_eV": 0.16}, "structure": {"cell": {"a": 11.068, "b": 5.331, "c": 7.458, "beta": 110.57}, "sites": [["Cd", "8f", 0.1626, 0.4754, 0.3166], ["Te", "4a", 0, 0, 0], ["O", "4e", 0, 0.1301, 0.25], ["O", "8f", 0.113, 0.2702, 0.0128], ["O", "8f", 0.1486, 0.2108, 0.6098]], "relaxed_in": "r²SCAN", "starting_structure": "a calculated one from the Alexandria database"}, "ground_state": {"method": "r²SCAN", "program": "dft", "energy_above_hull_meV_per_atom": 13, "magnetic_order": "none"}, "notes_on_the_results": {"notes": ["The gap of these bands, 1.20 eV, is well under HSE06's with spin–orbit coupling, 2.25, so a light band's mass is probably too light."], "on_the_method": {"known_error": "These bands' gap is far from HSE06's, which our tests don't cover, and a light band's mass can then be off by a factor of two or more."}}, "run_times": {"this_property": ["r²SCAN single point with band energies, 6 runs (16 atoms, 48 k-points): from 9 s (bands at 72 k-points) to 38 s (bands at 216 k-points) on 16 vCPUs, summing to 98 s.", "BoltzTraP2, band interpolation and Boltzmann transport (16 atoms, 4 bands, 589 irreducible k-points): 36 s on 4 vCPUs (AMD EPYC).", "Together these used 29 vCPU-minutes."]}}